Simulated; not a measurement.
{"formula": "BaCaSn", "space_group": "P-62m", "property": "Bader charges", "method": {"name": "r²SCAN, with Bader's analysis of the density", "program": "our DFT code", "known_error": "In our tests on over 100 crystals, our DFT code's and VASP's mean charges of an element differed by 0.01 e in the median, and by about 0.3 e at most, in perchlorates, where our DFT code's match a calculation with all the electrons."}, "notes": ["Sites are numbered by element in the order of the structure's list, and are given only where an element's atoms differ by 0.05 e or more.", "A Bader charge is not an oxidation state: in a salt it's usually smaller, and in an alloy it also counts how the atoms share the space.", "Our own script averages the atoms' charges, and gives any maximum of the density on a bond between two like atoms of a non-metal or metalloid to those atoms.", "Electrons between the atoms, as in an electride, count as an atom's unless the density has a maximum there.", "The values leave out spin–orbit coupling."], "caution": "The crystal's structure or ground state is in some doubt; see the notes after the results.", "structure": {"cell": {"a": 8.667, "c": 5.294}, "sites": [["Ba", "3f", 0.4225, 0, 0], ["Ca", "3g", 0.7453, 0, 0.5], ["Sn", "1a", 0, 0, 0], ["Sn", "2d", "1/3", "2/3", 0.5]], "relaxed_in": "r²SCAN", "starting_structure": "a calculated one from the Open Quantum Materials Database"}, "values": {"mean_charges_e": {"Ba": 1.15, "Ca": 1.29, "Sn": -2.45}, "charges_of_unlike_sites_e": {"Sn1": -2.59, "Sn2": -2.38}, "mean_basin_volumes_Å3": {"Ba": 32.8, "Ca": 18.7, "Sn": 63.4}}, "ground_state": {"method": "r²SCAN", "program": "our DFT code", "energy_above_hull_meV_per_atom": 46, "magnetic_order": "none"}, "notes_on_the_results": {"notes": ["The remaining notes are on the crystal's structure and ground state.", "The crystal lies 46 meV per atom above another structure of this formula, one from the Materials Project in space group Pnma.", "The ground state's bands, in r²SCAN, touch or overlap only slightly, and that functional can close a real gap."]}, "run_times": {"this_property": ["Our DFT code, r²SCAN single point with Bader charges (9 atoms, 175 k-points): 17 s on 4 vCPUs (Intel Xeon)."]}}